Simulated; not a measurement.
{"material": "amorphous Fe₇₂Si₁₅Zr₁₃", "nominal_atomic_percent": {"Fe": 72.0, "Si": 15.0, "Zr": 13.0}, "how_its_cells_were_made": "The learned potential PET-OMat-S 1.0 cooled 4 melts of about 100 atoms (starting temperature 1900 to 2100 K) at 20 to 23 K/ps, with its pressure corrected to DFT's, to 45% of their starting temperature, and then to 300 K in a few ps. VASP, in r²SCAN at one k-point, with collinear spin from a ferromagnetic start, then relaxed each glass's atoms and volume at 0 K. So fast a quench leaves more disorder than a real glass has, and the composition may really crystallise or unmix.", "cell": "Number 1 of 3. One cell's values scatter about the glass's.", "atoms_in_the_cell": {"Fe": 72, "Si": 15, "Zr": 13}, "structure": {"method": "A learned potential's quench, relaxed in r²SCAN by VASP.", "cubic_cell_side_angstrom": 11.007, "positions_angstrom": {"Fe": [[3.63, 2.67, 1.42], [1.0, 0.49, 6.95], [0.86, 10.26, 1.92], [8.0, 6.36, 6.09], [0.43, 6.63, 8.45], [5.5, 3.58, 0.1], [6.86, 2.75, 4.59], [7.36, 6.81, 8.6], [2.46, 6.42, 10.72], [6.37, 10.66, 10.06], [4.52, 8.01, 2.47], [0.1, 8.95, 6.49], [4.97, 1.94, 6.22], [3.0, 3.92, 10.17], [7.82, 9.39, 8.44], [10.51, 6.58, 5.92], [8.14, 10.13, 3.67], [4.96, 5.37, 9.26], [8.59, 10.45, 6.28], [8.83, 1.38, 4.51], [4.16, 10.54, 9.28], [4.46, 10.57, 5.21], [5.03, 4.15, 5.06], [3.97, 8.11, 4.72], [10.56, 4.23, 1.75], [8.69, 10.56, 10.63], [9.97, 1.44, 9.81], [7.45, 8.49, 10.67], [6.57, 0.39, 4.95], [0.56, 2.42, 5.52], [8.02, 0.72, 8.61], [5.36, 1.02, 0.87], [2.94, 2.41, 8.21], [7.01, 7.55, 1.85], [6.96, 7.48, 4.23], [8.46, 3.25, 2.67], [6.59, 8.95, 6.05], [9.28, 5.37, 8.25], [7.3, 4.47, 9.77], [10.17, 10.45, 8.31], [1.91, 2.36, 3.23], [2.98, 5.74, 5.05], [9.83, 1.46, 6.97], [0.97, 4.75, 3.78], [2.51, 5.26, 8.07], [0.55, 5.01, 10.48], [7.14, 5.04, 4.27], [1.42, 0.86, 9.24], [5.14, 5.98, 3.46], [3.4, 0.36, 7.26], [6.93, 10.16, 1.49], [2.22, 9.67, 5.7], [5.86, 3.46, 2.51], [2.81, 6.4, 2.61], [5.97, 10.87, 7.42], [0.7, 8.06, 10.86], [6.84, 4.3, 7.08], [4.43, 5.42, 1.08], [2.42, 10.37, 0.06], [9.84, 8.47, 9.56], [2.21, 7.36, 6.65], [9.43, 3.59, 10.72], [8.55, 3.04, 8.43], [7.4, 4.86, 1.39], [2.77, 3.32, 5.67], [4.46, 1.93, 3.82], [9.45, 0.76, 1.75], [9.22, 8.39, 4.88], [5.65, 8.5, 8.66], [3.49, 4.18, 3.25], [0.56, 6.47, 1.61], [7.59, 1.97, 0.23]], "Si": [[5.84, 9.49, 3.62], [4.13, 9.08, 7.01], [3.59, 7.23, 8.7], [2.25, 8.39, 1.54], [9.21, 7.87, 7.37], [2.0, 4.48, 1.38], [2.56, 0.99, 5.09], [6.38, 6.35, 10.85], [4.38, 4.03, 7.35], [10.57, 2.51, 3.34], [0.02, 10.44, 10.68], [7.07, 1.25, 2.68], [1.01, 4.91, 6.25], [7.46, 1.83, 6.63], [3.42, 1.48, 10.42]], "Zr": [[1.74, 9.24, 8.64], [5.23, 6.5, 6.49], [0.88, 2.0, 0.67], [3.35, 10.69, 2.68], [4.59, 8.46, 11.0], [1.03, 7.89, 4.02], [9.63, 8.92, 1.75], [0.36, 3.32, 8.36], [9.23, 6.33, 10.97], [9.34, 6.11, 3.31], [10.99, 10.88, 4.33], [5.71, 2.16, 8.91], [9.34, 3.92, 5.66]]}}, "density": {"method": "The volume that VASP's r²SCAN gave after the learned potential's quench.", "known_error": "Against 31 measured amorphous metals it was 3% high on average, and its root-mean-square error in a change was 9%.", "g_per_cm3": 7.01}}